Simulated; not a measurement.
{"formula": "NbRhIrPt", "space_group": "Pmmm", "property": "Mössbauer parameters", "of": {"nucleus": "193Ir"}, "method": {"name": "r²SCAN", "program": "dft", "known_error": "These runs use's own PAW data, which differ from the ground state's."}, "notes": ["Spin–orbit coupling is left out, which can move the gradients at and beside Ir and Pt. In our tests it moved some heavy elements' by next to nothing, and Bi's in Bi₂Se₃ by over half."], "structure": {"cell": {"a": 3.842, "b": 3.932, "c": 3.957}, "sites": [["Nb", "1a", 0, 0, 0], ["Rh", "1d", 0.5, 0, 0.5], ["Ir", "1f", 0.5, 0.5, 0], ["Pt", "1g", 0, 0.5, 0.5]], "relaxed_in": "r²SCAN", "starting_structure": "a calculated one from the Alexandria database"}, "values": {"sites": {"Ir": {"isomer_shift_mm_per_s": 0.47, "quadrupole_splitting_mm_per_s": -0.64, "Vzz_1e21_V_per_m2": -3.9, "asymmetry": 0.64, "Vzz_axis": "along c"}}}, "ground_state": {"method": "r²SCAN", "program": "dft", "energy_above_hull_meV_per_atom": 30, "magnetic_order": "none"}, "notes_on_the_results": {"notes": ["The parameters are for atoms at rest. Velocities are for the γ ray of 73 keV. The splitting has the sign of eQVzz, for the ground level's tabulated quadrupole moment Q of +751 mb (Stone, IAEA, INDC(NDS)-0833, 2021).", "By Löwdin's projections in the DFT code, Ir's d orbitals hold 7.94 electrons, and dxy + dx²−y² − (dxz + dyz)/2 − dz² is +0.02, with z along the axis of Vzz. These counts move charge from anions to cations, so they compare only between sites with like neighbours, and to about 0.03 electron. A positive imbalance makes Vzz more positive, but uneven p orbitals, which aren't counted, often outweigh it.", "The isomer shift is against Ir metal, from the density at the nucleus by a straight line that is fitted to the measured shifts of 7 sites. So few sites make the known error itself unsure, and five of them are complex ions, which we calculated in salts of our own choice."]}, "run_times": {"this_property": ["r²SCAN single point with electric field gradients (4 atoms, 16,758 k-points): 1.8 min on 4 vCPUs (Intel Xeon).", "r²SCAN single point with electric field gradients on a coarser k-mesh as a check (4 atoms, 6,656 k-points): 39 s on 4 vCPUs (Intel Xeon).", "r²SCAN single point (4 atoms, 3,456 k-points): 32 s on 4 vCPUs (AMD EPYC).", "Together these used 12 vCPU-minutes."]}}